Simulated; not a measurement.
{"formula": "Sr2AgF8", "space_group": "Immm", "property": "magnetocrystalline anisotropy and orbital moments", "method": {"name": "r²SCAN with spin–orbit coupling, by second variation with a local stand-in for r²SCAN's exchange–correlation kernel in the spins' response", "program": "dft", "known_error": "Our tests hardly cover such a crystal, and so don't give its error."}, "notes": ["Orbital moments are means over a site's atoms, within atomic spheres, in second variation, and positive where parallel to the atom's spin.", "The finest k-mesh has 288 points, with 161 empty bands and a smearing of 0.05 eV.", "The anisotropy is for 0 K, and includes the dipolar energy. We haven't tested the orbital moments against measurements.", "The remaining notes are on the crystal's structure and ground state.", "Where the moments lie on non-metals, the gap in r²SCAN can be far narrower than a hybrid functional's.", "r²SCAN can choose the wrong magnetic order, or give one to a crystal that really has none."], "caution": "Some of these results are doubtful; see the notes after them.", "structure": {"cell": {"a": 4.442, "b": 5.129, "c": 12.724}, "sites": [["Ag", "2a", 0, 0, 0], ["Sr", "4i", 0, 0, 0.3171], ["F", "4h", 0, 0.1942, 0.5], ["F", "4j", 0.5, 0, 0.2148], ["F", "8l", 0, 0.2471, 0.1154]], "relaxed_in": "r²SCAN", "starting_structure": "a calculated one from the Alexandria database"}, "values": {"anisotropy_constant_MJ_per_m3": 0.022, "anisotropy_energy_meV_per_magnetic_atom": 0.0097, "easy_axis": "b", "hard_axis": "[1 0 −0.39]", "direction_is_clear_of_the_known_error": false, "orbital_moments_μB": {"spins along b": {"F1": 0.0}, "spins along [1 0 0.32]": {"F1": 0.004}}}, "ground_state": {"method": "r²SCAN", "program": "dft", "energy_above_hull_meV_per_atom": 32, "magnetic_order": "antiferromagnetic"}, "notes_on_the_results": {"notes": ["In the calculated order, spins are parallel out to 3.14 Å, and opposed in all of the F1–F1 pairs at 4.44 Å and in all at 4.87 Å. An element's sites are numbered as they come in the structure. The real crystal's pattern can be another.", "These values may be far off, even in sign, since it is an insulator in which F's moment isn't that of a d shell.", "Spin–orbit coupling is added to the collinear state by second variation. In r²SCAN the spin moments within atomic spheres are F1 ±0.46 μB. Without spin–orbit coupling, and on a rough k-mesh, the gap is about 1.3 eV.", "The easiest direction comes out as b. Spins along [1 0 0.32] cost 0.0097 meV per magnetic atom more, and along [1 0 −0.39], the hardest, 0.0101. The barrier between the first two is K = 0.0215 MJ/m³. K is less than semilocal functionals usually miss by in an insulator, so which direction is easier isn't settled. The order has less symmetry than the crystal, and this is for the domain whose spins are reversed by the shortest step along [1 1 −1] and kept by that along [111].", "In meV per magnetic atom, the energy along [1 0 0.32] less that along b is made of +0.0060 from spin–orbit coupling in second variation and +0.0038 from the dipolar fields of every atom's moment, an anion's too (without a sample's shape). Half the change in each element's spin–orbit energy is Ag −0.0004, Sr +0.0001, F +0.0062. That splits what two elements cause together equally between them, and would add up to the first part if second order were exact."]}, "run_times": {"this_property": ["r²SCAN single point with force-theorem magnetic anisotropy, 2 runs (22 atoms, 36 k-points, spin-polarised): 27 s and 82 s (288-point k-mesh for the non-self-consistent bands) on 16 vCPUs (AMD EPYC).", "pymatgen, Ewald sums of magnetic dipoles: 1 s on 4 vCPUs (AMD EPYC).", "Together these used 29 vCPU-minutes."]}}